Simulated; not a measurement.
{"step": "Ti(HBr)(NH2)Br3* → Ti(NH2)Br3* + HBr*", "face": "TiN(100)", "about": "Part of a network of reactions for the thermal atomic layer deposition of TiN on itself. The slab was cut from the crystal at rev-vdW-DF2's lattice (a = 4.230 Å), and is 6.4 Å thick, with its lowest 50% of atoms held and N and Ti outermost. In rev-vdW-DF2 it had the lowest surface energy of 6 endings with the film's own formula, of 6 low-index faces that aren't polar, each in its smallest cell. In rev-vdW-DF2's tests of this slab with Cl, CO and an adatom, a finer k-mesh than the energies' moved an energy of adsorption by up to 0.03 eV (1.4%), a wider cell (where the site was the same) by 0.010 eV (0.5%), and more held layers by 0.12 eV (6.2%), where the percentages are of those energies' mean size. Its low work function can bring the program's warning of density in the vacuum, but 7.5 Å more vacuum moved the energies of NH₃, NH₂ and Br by under 0.001 eV (0.1% of their binding). Vibrations are taken on a rigid slab, so by the reduced mass the stretch of a bond to one of its N, other than H's, can be a quarter or more too low.", "method": "Plane-wave PAW DFT in our DFT code. rev-vdW-DF2 made the structures and vibrations, from starts that learned potentials proposed, and r²SCAN+rVV10, optB88-vdW and RPBE are single points on those structures. optB88-vdW is close kin to rev-vdW-DF2, so their agreement shows little, and RPBE has no dispersion, so it binds large fragments too weakly. A star marks what is adsorbed. Each fragment is alone in its cell on a clean face, where a film that grows is crowded and rough. Energies are electronic, with no zero-point energy unless they say so. The slab is Ti48N48, with its lowest 48 atoms held, in a cell of 1.07 nm² by 25 Å, with a dipole correction. Its k-mesh is 2×2 shifted for structures and 3×3 for energies, which are extrapolated from a Gaussian smearing of 0.2 eV. Each energy had a search for lower electronic states. rev-vdW-DF2's also tested for a magnet, and the other methods have spin only where it found one. Wavenumbers are with the slab held still, so by the reduced mass the stretch of a bond to one of its atoms is too low, by up to about half where that atom is much the lighter. Reactants and products are each at their lowest found, and apart, from runs that aren't among those timed here. Atoms count as bonded within 1.22 times the sum of their covalent radii plus 0.1 Å, and hollows of different stacking aren't told apart.", "search": "The learned potential PET-MAD began 36 scans and 80 guesses with the bonds half made, and refined the lowest, which it also tried at 24 other places. Another learned potential climbed from 32 copies of the lowest tops. DFT tried 1 of the lowest paths, and a lower one may exist. Moves between sites and conformers are taken to be faster than the step. One calculator jumped between all these structures, which is the likely cause of any warning on its trajectory's energy.", "known_errors": ["Against 15 barriers of small molecules on Ru, Rh, Ir and NiAl, derived from measurements (three are those of functionals that match molecular beams, one of them RPBE), the mean absolute error was 0.41 eV (46% of the mean size) in rev-vdW-DF2, 0.50 (55%) in r²SCAN+rVV10, 0.35 (39%) in optB88-vdW and 0.16 (18%) in RPBE. On average rev-vdW-DF2 put the 7 from the gas 0.56 eV (77%) too low, the 5 splittings on the surface 0.29 eV (31%) too low and the 3 recombinations 0.28 eV (22%) too high. In rev-vdW-DF2, 29 differences between them of over 0.2 eV (0.87 on average) were 58% off, and 86% had the right sign. So rev-vdW-DF2 missed our pass mark (0.2 eV and 25%, with differences under 50% off and 85% right in sign). RPBE met it. Trends between faces are barely tested. No measured case had a halogen, a precursor or a large ligand, or was on Mo or a silicide.", "In all 26 whole reactions that were checked against tabulated enthalpies (of metal halides, carbonyls and RuO₄), all four methods put the way from the gaseous precursor to the film too far uphill, by a mean 1.6 to 1.9 eV a molecule (47% to 57% of the mean size). Their spread doesn't show this error, and how it's shared among the steps is unknown.", "A random 162 steps were searched again on PET-MAD alone, about three times as hard and from another seed. In rev-vdW-DF2 its top was over 0.1 eV lower (about 14% of a typical barrier) in 24, and that much higher in 11. Only 10 of the lower ones were converged saddles that lead to the products, and those were at most 0.5 eV lower.", "As a test of the program alone, VASP made r²SCAN+rVV10 single points on the same structures for 1099 steps of smaller fragments without spin. Its barriers differed from our DFT code's by a mean 0.004 eV (0.6% of their mean size), and by at most 0.03."], "outcome": "On the lowest proposed path DFT couldn't converge this step's saddle, so the barrier is only an estimate, which may be too high or too low. The top is no stationary point: DFT relaxed it with its reacting coordinates held where PET-MAD's path was highest, and with springs on any other bond within the adsorbate that was about to part. ", "in_rev-vdW-DF2": {"apart": {"Ti(HBr)(NH2)Br3*": "Ti to 1 N and 4 Ti; Br to 1 Ti (×3); N to 1 Ti", "Ti(NH2)Br3*": "Ti to 1 N and 4 Ti; Br to 1 Ti (×3); N to 1 Ti"}, "at_the_top": {"bonds_to_the_slab_Å": {"Ti1–N(s)": [1.95], "Ti1–Ti(s)": [2.95, 3.02, 3.03, 3.04], "Br4–Ti(s)": [2.69], "Br5–Ti(s)": [2.73], "Br6–Ti(s)": [2.7], "N7–Ti(s)": [2.15]}, "own_bonds_Å": {"Br2–H3": 1.44, "Ti1–Br4": 2.56, "Ti1–Br5": 2.56, "Ti1–Br6": 2.53, "Ti1–N7": 2.06, "N7–H8": 1.02, "N7–H9": 1.02}, "bader_charge_e": -0.75, "bader_charges_e": {"Ti1": 1.67, "Br2": -0.17, "H3": 0.14, "Br4": -0.62, "Br5": -0.62, "Br6": -0.61, "N7": -1.25, "H8": 0.36, "H9": 0.35}, "work_function_eV": {"clean": 3.17, "with_it": 4.36}, "d_band_centre_of_the_bonded_atoms_when_clean_eV": 0.79, "largest_move_of_a_slab_atom_Å": 0.18, "wavenumbers_cm-1": "8i 19 37 48 62 68 100 103 112 115 125 153 211 219 223 239 269 321 365 511 521 663 688 1472 2385 3363 3445", "structure_Å": "Ti1 0.00 0.00 2.04; Br2 1.71 -0.39 5.84; H3 1.31 -1.38 4.88; Br4 -2.44 -0.50 2.65; Br5 0.54 -2.42 2.67; Br6 -0.41 2.42 2.65; N7 2.02 0.39 2.17; H8 2.26 1.28 2.62; H9 2.60 -0.34 2.60; Ti(s) -0.46 2.14 -0.03; Ti(s) 2.11 0.42 0.02; Ti(s) -2.18 -0.44 -0.02; Ti(s) 0.40 -2.17 -0.04; N(s) -0.04 -0.01 0.10"}}, "notes": ["HBr* has no energy, as it relaxed to Br* + H*.", "In RPBE the top lies below the reactants or the products, so the barrier is only the rise to the higher of those."], "doubts": ["Some of these results are doubtful; see the notes after them."], "notes_on_the_results": {"doubts": ["Ti(HBr)(NH2)Br3* is 0.95 eV higher in rev-vdW-DF2 in the lowest pose found with no bond past the usual limit.", "No minimum was found for HBr on this face, so the barrier leaves out the products. With HBr as a gas they lie 0.20 eV above the reactants in rev-vdW-DF2, and 0.16 eV above this top, so freeing it takes at least that much more."]}, "run_times": ["a search for a fragment's poses with the learned potential PET-MAD (105 atoms): 1,126 s on 16 vCPUs (Intel Xeon).", "a search for a step's saddles with the learned potential PET-MAD (105 atoms): 3,340 s on 16 vCPUs (AMD EPYC).", "rev-vdW-DF2 search for a saddle and its ends in our DFT code, with the learned potential PET-MAD choosing the steps, 2 runs (105 atoms): 1,197 to 2,656 s each on 16 vCPUs (Intel Xeon).", "rev-vdW-DF2 relaxation of a slab in our DFT code (96 atoms): 72 s on 16 vCPUs (Intel Xeon).", "rev-vdW-DF2 single point on a slab in our DFT code, with a search for lower electronic states, 3 runs (96 to 105 atoms): 53 to 339 s each on 16 vCPUs (AMD EPYC, Intel Xeon).", "r²SCAN+rVV10 single point on a slab in our DFT code, with a search for lower electronic states, 2 runs (96 to 105 atoms): 141 to 182 s each on 16 vCPUs (AMD EPYC).", "optB88-vdW single point on a slab in our DFT code, with a search for lower electronic states, 2 runs (96 to 105 atoms): 53 to 186 s each on 16 vCPUs (AMD EPYC, Intel Xeon).", "RPBE single point on a slab in our DFT code, with a search for lower electronic states, 2 runs (96 to 105 atoms): 40 to 125 s each on 16 vCPUs (AMD EPYC, Intel Xeon).", "searches for saddles and their ends with a learned potential, and not DFT (105 atoms): 27 s on one shared H100.", "rev-vdW-DF2 force constants of an adsorbate by finite differences in our DFT code, 2 runs (105 atoms): 934 to 985 s each on 16 vCPUs (Intel Xeon)."]}